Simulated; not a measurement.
{"formula": "CrHfSe4", "space_group": "P2/m", "property": "orbital make-up of the electronic states", "method": {"name": "r²SCAN+rVV10, with Löwdin's projections of the states", "program": "our DFT code", "known_error": "In our tests on 61 crystals, our DFT code and VASP agreed within 0.05 eV on a centre and 1 point on a share nine times in ten, but another choice of orbitals often changes a share by 10 to 60% of itself, and typically moves a centre by 0.1 eV, or by 0.3 for an early metal's d and 0.7 for a metal's p."}, "notes": ["Our DFT code projects the states on free atoms' orbitals, made orthogonal by Löwdin's method, and our own script averages over energy, so counts and shares are approximate.", "A shell's centre is the mean energy of the middle 80% of its filled states, over all its element's atoms, and its marks are the means around their 10% and 90% points. Its count includes its share of the bonds, so a formally empty shell has one too.", "Energies are from the Fermi level, and states are counted down to −17 eV. A shell may have gaps between its marks, so its centre is a mean and needn't be a level. Weight in a distant band can pull a mark far out, and the centre too.", "Densities of states are of both spins, and are converged to about 5%, except beside narrow peaks and in dips. Those at the Fermi level are averaged over about 0.1 eV, so beside a steep edge they take in its tail.", "The rest of the states lies in shells that aren't named, such as most elements' outer s, or in no orbital, as between the atoms. Most metals' empty p shells aren't projected on, so their neighbours' counts and shares take in part of that weight.", "These states are calculated without spin–orbit coupling, which would split Hf 5d and Se 4p.", "The remaining notes are on the crystal's structure and ground state.", "Without a U, r²SCAN+rVV10 can turn an insulating sulfide or selenide with moments into a metal, as r²SCAN did GaV₄S₈ in our tests, though most such metals had no gap in HSE06 either.", "r²SCAN+rVV10 can give a metal moments that are too large, or that the real one lacks, and can choose the wrong order."], "structure": {"cell": {"a": 6.199, "b": 3.66, "c": 5.985, "beta": 90.05}, "sites": [["Cr", "1a", 0, 0, 0], ["Hf", "1e", 0.5, 0.5, 0], ["Se", "2m", 0.3242, 0, 0.2618], ["Se", "2n", 0.1493, 0.5, 0.7528]], "relaxed_in": "r²SCAN+rVV10", "starting_structure": "a calculated one from the Alexandria database"}, "values": {"filled_shells": {"Cr 3d": {"electrons_per_atom": 4.8, "centre_eV": -2.01, "lower_mark_eV": -4.5, "upper_mark_eV": -0.7}, "Hf 5d": {"electrons_per_atom": 2.7, "centre_eV": null, "lower_mark_eV": null, "upper_mark_eV": -1.2}, "Se 4p": {"electrons_per_atom": 4.4, "centre_eV": -2.52, "lower_mark_eV": -4.4, "upper_mark_eV": -0.8}}, "states_at_the_fermi_level_per_eV_per_atom": 0.42, "mean_states_per_eV_per_atom_in_ranges_from_the_fermi_level": {"−1.5 to 0 eV": 0.77, "−0.3 to 0 eV": 0.42, "0 to 0.3 eV": 0.4, "0 to 1.5 eV": 0.12}, "shares_at_the_fermi_level_percent": {"Se 4p": 75, "Cr 3d": 18, "Hf 5d": 4, "the rest": 3}, "states_at_the_fermi_level_per_eV_per_atom_of_its_element": {"Cr 3d": 0.45, "Hf 5d": 0.11, "Se 4p": 0.47}}, "ground_state": {"method": "r²SCAN+rVV10", "program": "our DFT code", "energy_above_hull_meV_per_atom": 60, "magnetic_order": "ferromagnetic"}, "notes_on_the_results": {"notes": ["Part of Hf 5d lies far down, among the s bands, which pull its lower mark down to −11.0 eV, and can pull its centre too, which comes out at −3.45 eV, so neither is given as a value.", "Within 1.5 eV of the Fermi level the density of states, per eV and atom and averaged over about 0.1 eV, is highest (1.30) at −1.10 eV. Unaveraged, it is under 0.002, as in a gap or a very light band, from about +0.73 to +1.33 eV."]}, "run_times": {"this_property": ["Our DFT code, r²SCAN+rVV10 single point with density of states (6 atoms, 360 k-points, 2,178-point k-mesh for the density of states, spin-polarised): 74 s on 16 vCPUs (AMD EPYC)."]}}